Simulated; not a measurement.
{"series": "Selective deposition: a layer of each inhibitor on bare RuO₂(110)", "what_changes": "the inhibitor", "about": "These values are gathered from the members' own records, and the series may have further members that aren't given here. A pair of members is compared in the methods that have both. The methods disagree on it if two put it in opposite orders, each by more than any stated margin, and it's otherwise too close to tell if one is within that margin. Signs are counted likewise. A percentage is null where the mean size is within the margin. Agreement between methods doesn't show that they're right.", "quantities": [{"quantity": "the energy of adding the first molecule, in eV", "methods_and_checks": ["Plane-wave PAW DFT on slabs in the DFT code, with no zero-point terms. Learned potentials proposed the packings, r²SCAN+rVV10 relaxed them, and any other method is a single point on those. Each energy is that of its own equation, and the full layer is by our own criterion. A lower packing may exist. This method's transition states missed our check against measurements: r²SCAN+rVV10 put 18 of 19, mostly of small molecules on silicon and metals, lower against the gas than experiments do, and was off by 0.38 eV on average (76% of their mean size, or 3.7 decades in a rate at 250 °C), and rev-vdW-DF2 by 0.30 eV (59%). A second check judged r²SCAN+rVV10's mean errors by pass marks that we fixed beforehand. Its measurements are mostly of small molecules, and its desorptions mostly of weakly bound ones, near 200 K. The 55 free-energy barriers to desorption from metals were 22% off, mostly too high, which passes, but is no better than guessing one value for all (rev-vdW-DF2 was 30% off, mostly too low, and misses). Without Au and Ag r²SCAN+rVV10's error is 32%, which would miss. The 31 on bare oxides and graphite were 18% off, which passes (rev-vdW-DF2 was 29% off, and misses). The 20 prefactors of desorption were 1.5 decades off, mostly too high, which only just passes, but is no better than guessing one value for all. The 16 free-energy barriers to a first reaction on metals were 26% off, mostly too low, which misses (rev-vdW-DF2 was 26% off, mostly too low, and misses). The 14 free-energy barriers to a layer's decomposition on metals were 51% off, mostly too high, which misses, and is no better than guessing one value for all (rev-vdW-DF2 was 50% off, and misses). The worst was four times too high, in a perfect layer that left its fragments no free site, and 3 more layers gave no value. The 10 chances that a precursor reacts at a collision were 4.2 decades off, too high in 8, which misses, and is no better than guessing one value for all (rev-vdW-DF2 was 4.0 decades off, too high in 8, and misses). About half of those references are our estimates from the dose that saturates a face, whereas the calculation is for its best site. The 12 chances that H₂ or CH₄ reacts at a collision with a metal were 1.6 decades off, too high in 12, which passes (rev-vdW-DF2 was 1.0 decades off, too high in 10, and passes). The 43 full layers' densities were 27% off, which misses. On metals the outcome was right for 42 of 43 molecules that react on heating, and 18 of 27 that leave whole, which misses. Another 5 of its slowest cases hadn't ended. No rate was checked for a precursor of Mo, Ru or Hf, on a native oxide, or for any precursor on a layer. These are calculated steps on ideal slabs, and no forecast of whether or where a film grows, even where the methods agree. A rule that we built on such steps called 22 of 50 published cases of selective deposition rightly (44%), where always saying “no selectivity” gets 25."], "members": [{"member": "SiMe₃(NMe₂) [(dimethylamino)trimethylsilane]", "note": "SiMe₃(NMe₂) → SiC₃H₉* + C₂H₆N*, up to 1.7 per nm².", "r²SCAN+rVV10": -3.29, "rev-vdW-DF2": -3.02, "optB88-vdW": -3.26, "RPBE": -0.99}, {"member": "aniline", "note": "aniline → C₆H₆N* + H*, up to 1.7 per nm². Its own record lists a doubt.", "r²SCAN+rVV10": -2.38, "rev-vdW-DF2": -2.23, "optB88-vdW": -2.39, "RPBE": -0.55}], "agreement": {"margin": 0.03, "rev-vdW-DF2 against r²SCAN+rVV10": {"on_each_member's_sign": {"agree": 2, "disagree": 0}, "on_each_pair's_order": {"agree": 1, "disagree": 0}, "mean_difference": 0.21, "mean_absolute_difference_as_percent_of_the_mean_size": 7.4, "mean_absolute_difference_in_changes_between_members_as_percent_of_their_mean_size": 13.2}, "optB88-vdW against r²SCAN+rVV10": {"on_each_member's_sign": {"agree": 2, "disagree": 0}, "on_each_pair's_order": {"agree": 1, "disagree": 0}, "mean_difference": 0.01, "mean_absolute_difference_as_percent_of_the_mean_size": 0.7, "mean_absolute_difference_in_changes_between_members_as_percent_of_their_mean_size": 4.4}, "RPBE against r²SCAN+rVV10": {"on_each_member's_sign": {"agree": 2, "disagree": 0}, "on_each_pair's_order": {"agree": 1, "disagree": 0}, "mean_difference": 2.06, "mean_absolute_difference_as_percent_of_the_mean_size": 72.8, "mean_absolute_difference_in_changes_between_members_as_percent_of_their_mean_size": 51.6}}}, {"quantity": "the mean energy of adding a molecule, up to the full layer, in eV", "methods_and_checks": ["Plane-wave PAW DFT on slabs in the DFT code, with no zero-point terms. Learned potentials proposed the packings, r²SCAN+rVV10 relaxed them, and any other method is a single point on those. Each energy is that of its own equation, and the full layer is by our own criterion. A lower packing may exist. This method's transition states missed our check against measurements: r²SCAN+rVV10 put 18 of 19, mostly of small molecules on silicon and metals, lower against the gas than experiments do, and was off by 0.38 eV on average (76% of their mean size, or 3.7 decades in a rate at 250 °C), and rev-vdW-DF2 by 0.30 eV (59%). A second check judged r²SCAN+rVV10's mean errors by pass marks that we fixed beforehand. Its measurements are mostly of small molecules, and its desorptions mostly of weakly bound ones, near 200 K. The 55 free-energy barriers to desorption from metals were 22% off, mostly too high, which passes, but is no better than guessing one value for all (rev-vdW-DF2 was 30% off, mostly too low, and misses). Without Au and Ag r²SCAN+rVV10's error is 32%, which would miss. The 31 on bare oxides and graphite were 18% off, which passes (rev-vdW-DF2 was 29% off, and misses). The 20 prefactors of desorption were 1.5 decades off, mostly too high, which only just passes, but is no better than guessing one value for all. The 16 free-energy barriers to a first reaction on metals were 26% off, mostly too low, which misses (rev-vdW-DF2 was 26% off, mostly too low, and misses). The 14 free-energy barriers to a layer's decomposition on metals were 51% off, mostly too high, which misses, and is no better than guessing one value for all (rev-vdW-DF2 was 50% off, and misses). The worst was four times too high, in a perfect layer that left its fragments no free site, and 3 more layers gave no value. The 10 chances that a precursor reacts at a collision were 4.2 decades off, too high in 8, which misses, and is no better than guessing one value for all (rev-vdW-DF2 was 4.0 decades off, too high in 8, and misses). About half of those references are our estimates from the dose that saturates a face, whereas the calculation is for its best site. The 12 chances that H₂ or CH₄ reacts at a collision with a metal were 1.6 decades off, too high in 12, which passes (rev-vdW-DF2 was 1.0 decades off, too high in 10, and passes). The 43 full layers' densities were 27% off, which misses. On metals the outcome was right for 42 of 43 molecules that react on heating, and 18 of 27 that leave whole, which misses. Another 5 of its slowest cases hadn't ended. No rate was checked for a precursor of Mo, Ru or Hf, on a native oxide, or for any precursor on a layer. These are calculated steps on ideal slabs, and no forecast of whether or where a film grows, even where the methods agree. A rule that we built on such steps called 22 of 50 published cases of selective deposition rightly (44%), where always saying “no selectivity” gets 25."], "members": [{"member": "SiMe₃(NMe₂) [(dimethylamino)trimethylsilane]", "note": "SiMe₃(NMe₂) → SiC₃H₉* + C₂H₆N*, up to 1.7 per nm².", "r²SCAN+rVV10": -3.05, "rev-vdW-DF2": -2.86, "optB88-vdW": -3.15, "RPBE": -0.62}, {"member": "aniline", "note": "aniline → C₆H₆N* + H*, up to 1.7 per nm². Its own record lists a doubt.", "r²SCAN+rVV10": -2.35, "rev-vdW-DF2": -2.27, "optB88-vdW": -2.44, "RPBE": -0.57}], "agreement": {"margin": 0.03, "rev-vdW-DF2 against r²SCAN+rVV10": {"on_each_member's_sign": {"agree": 2, "disagree": 0}, "on_each_pair's_order": {"agree": 1, "disagree": 0}, "mean_difference": 0.135, "mean_absolute_difference_as_percent_of_the_mean_size": 5.0, "mean_absolute_difference_in_changes_between_members_as_percent_of_their_mean_size": 15.7}, "optB88-vdW against r²SCAN+rVV10": {"on_each_member's_sign": {"agree": 2, "disagree": 0}, "on_each_pair's_order": {"agree": 1, "disagree": 0}, "mean_difference": -0.095, "mean_absolute_difference_as_percent_of_the_mean_size": 3.5, "mean_absolute_difference_in_changes_between_members_as_percent_of_their_mean_size": 1.4}, "RPBE against r²SCAN+rVV10": {"on_each_member's_sign": {"agree": 2, "disagree": 0}, "on_each_pair's_order": {"agree": 1, "disagree": 0}, "mean_difference": 2.1, "mean_absolute_difference_as_percent_of_the_mean_size": 78.0, "mean_absolute_difference_in_changes_between_members_as_percent_of_their_mean_size": 92.9}}}]}